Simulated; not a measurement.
{"formula": "Ti6FeZn2", "space_group": "P-62m", "property": "a calculation that gave no result", "of": {"calculation": "magnetocrystalline anisotropy", "settings": {"functional": "r2SCAN", "self-consistent": false}}, "method": {"name": "magnetocrystalline anisotropy, for the crystal as relaxed in r²SCAN", "program": "dft"}, "notes": ["The remaining notes are on the crystal's structure and ground state.", "r²SCAN puts the magnetic metals Cr, Fe and Co too low in energy beside many of their compounds, so one that has been made can seem unstable, most of all where that element is among its competing phases.", "r²SCAN can give a metal moments that are too large, or that the real one lacks, and can choose the wrong order."], "structure": {"cell": {"a": 7.357, "c": 3.04}, "sites": [["Ti", "3f", 0.3898, 0, 0], ["Ti", "3g", 0.747, 0, 0.5], ["Fe", "1a", 0, 0, 0], ["Zn", "2d", "1/3", "2/3", 0.5]], "relaxed_in": "r²SCAN", "starting_structure": "a calculated one from the Alexandria database"}, "ground_state": {"method": "r²SCAN", "program": "dft", "energy_above_hull_meV_per_atom": 83, "magnetic_order": "antiferromagnetic"}, "notes_on_the_results": {"notes": ["The anisotropy is not settled, since the spins' response to spin–orbit coupling could not be solved."]}, "run_times": {"this_calculation": ["r²SCAN single point with force-theorem magnetic anisotropy, stopped by an error, 2 runs (18 atoms, 180 k-points, spin-polarised): 3.3 min and 18 min (1,440-point k-mesh for the non-self-consistent bands) on 16 vCPUs.", "r²SCAN single point with force-theorem magnetic anisotropy (18 atoms, 180 k-points, spin-polarised): 7.2 min on 16 vCPUs (Intel Xeon).", "pymatgen, Ewald sums of magnetic dipoles: 1 s on 4 vCPUs (Intel Xeon).", "Together these used 7.5 vCPU-hours."]}}